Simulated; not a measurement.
{"formula": "Ba2Pd4SnAs3", "space_group": "P-4m2", "property": "relaxed structure and formation energy", "method": {"name": "r²SCAN", "program": "dft", "known_error": "On compounds other than oxides and halides in our tests, it missed measured formation enthalpies by 0.06 eV per atom and volumes by 1.6% on average. Its competing phases and elements may have used any of our builds. Put on one zero, their energies agreed within 0.13 meV per atom in nine of ten, but about one magnetic run in fifty ended in another state."}, "notes": ["A learned potential took the relaxation's first steps, and DFT finished it. No distortion of lower symmetry was looked for, except any that an order of spins or orbitals brings, so the crystal may be unstable against one.", "The values with spin–orbit coupling rest on a further run, with no atom moved. All the others leave it out.", "The hull is built from a list of measured and predicted phases of these elements, in the same method. Most of those were relaxed by a learned potential and then loosely by DFT, which in a few left the potential's cell as it was.", "In our tests the cohesive energies of 22 transition metals missed by 0.4 eV per atom on average, and a compound carries its elements' errors in proportion.", "The states at the Fermi level are averaged over about 0.1 eV.", "A label such as Pd1 counts that element's sites, in the structure's order.", "Our list of phases has no other structure of this formula, so none was compared.", "r²SCAN puts grey tin, the reference for Sn, about 0.1 eV per atom too far below white tin, the metal (against the real difference in Mehl et al., arXiv:2010.07168). So a metal's formation energy can be about 0.1 eV too high for each Sn atom, as our fit to measured intermetallics also finds, with a wide scatter. That changes its energy above the hull only where elemental Sn is a competing phase."], "values": {"formation_energy_eV_per_atom": -0.796, "energy_above_hull_meV_per_atom": 56, "cohesive_energy_eV_per_atom": 4.03, "band_gap_eV": 0.0, "states_at_fermi_level_per_eV_per_atom": 0.54, "unenhanced_sommerfeld_coefficient_mJ_per_K2_per_mol_of_atoms": 1.28, "density_g_per_cm3": 7.93, "volume_Å3_per_atom": 21.86, "magnetic_order": "none", "formation_energy_with_spin_orbit_eV_per_atom": -0.794, "band_gap_with_spin_orbit_eV": 0.0, "states_at_fermi_level_with_spin_orbit_per_eV_per_atom": 0.54, "dimensions_of_bonding": 3, "is_polar": false, "nearest_neighbours_Å": {"Pd–As": 2.6, "Pd–Sn": 2.67, "Ba–Pd": 3.41}, "neighbours": {"Ba": "8 Pd (4 at 3.41 and 4 at 3.48 Å), 6 As (4 at 3.46 and 2 at 3.56 Å) and 2 Sn at 3.56 Å [1 more As at 3.81 Å]", "Pd1 and Pd2": "4 As at 2.61 Å, 4 Pd at 3.22 Å and 4 Ba at 3.41 Å [PdAs₄ tetrahedron, angles 104 to 121°]", "Pd3": "3 As (1 at 2.60 and 2 at 2.67 Å), 2 Sn at 2.67 Å and 4 Ba at 3.48 Å", "Sn": "4 Pd at 2.67 Å, 4 As at 3.22 Å and 4 Ba at 3.56 Å", "As1": "4 Pd at 2.67 Å, 4 Sn at 3.22 Å and 4 Ba at 3.56 Å", "As2": "5 Pd (1 at 2.60 and 4 at 2.61 Å) and 4 Ba at 3.46 Å"}, "lowest_mixture_of_other_formulas": [{"formula": "Ba3Pd2As4", "space_group": "C2/m", "share_of_atoms": 0.45, "formation_energy_eV_per_atom": -1.069, "structure_is_from": "Alexandria"}, {"formula": "Pd2Sn", "space_group": "Pnma", "share_of_atoms": 0.3, "formation_energy_eV_per_atom": -0.528, "structure_is_from": "the Materials Project"}, {"formula": "BaPd2As2", "space_group": "I4/mmm", "share_of_atoms": 0.25, "formation_energy_eV_per_atom": -0.852, "structure_is_from": "the Materials Project"}], "energy_above_that_mixture_meV_per_atom": 56}, "structure": {"cell": {"a": 4.55, "c": 10.559}, "sites": [["Ba", "2g", 0, 0.5, 0.2404], ["Pd", "1a", 0, 0, 0], ["Pd", "1b", 0.5, 0.5, 0], ["Pd", "2g", 0, 0.5, 0.6331], ["Sn", "1c", 0.5, 0.5, 0.5], ["As", "1d", 0, 0, 0.5], ["As", "2g", 0, 0.5, 0.8791]], "relaxed_in": "r²SCAN", "before_relaxation": {"source": "a calculated one from the Alexandria database", "space_group": "P-4m2", "cell": {"a": 4.579, "c": 10.671}, "sites": [["Ba", "2g", 0, 0.5, 0.2406], ["Pd", "1a", 0, 0, 0], ["Pd", "1b", 0.5, 0.5, 0], ["Pd", "2g", 0, 0.5, 0.6352], ["Sn", "1c", 0.5, 0.5, 0.5], ["As", "1d", 0, 0, 0.5], ["As", "2g", 0, 0.5, 0.8794]]}}, "notes_on_the_results": {"notes": ["Through its 6 As, Ba shares faces with 2 Ba, edges with 2 Ba, 9 Pd and 2 Sn, and corners with 8 Ba (Ba–As–Ba 126 to 137°), 10 Pd and 4 Sn. Through their 4 As, Pd1 and Pd2 each share edges with 4 Ba and 4 Pd, and corners with 8 Ba and 8 Pd (Pd–As–Pd 119 to 121°). Through its 3 As, Pd3 shares edges with 5 Ba and 2 Sn, and corners with 2 Ba, 10 Pd (Pd–As–Pd 106 to 119°) and 4 Sn. Through its 4 As, Sn shares edges with 4 Ba, 4 Pd and 4 Sn, and corners with 8 Ba, 8 Pd and 4 Sn (Sn–As–Sn 180°).", "The formation energy is relative to bcc Ba, fcc Pd (ferromagnetic in r²SCAN, unlike the real metal; the moments lower that metal by about 10 meV per Pd atom), grey Sn and black As (not its usual form).", "No lower state came from starting with parallel or opposed spins."]}, "run_times": {"relaxation_and_ground_state": ["The learned potential PET-MAD, first guess at the structure, which DFT may not use (10 atoms): 13 s on 4 vCPUs (AMD EPYC).", "r²SCAN single point, 8 runs: from 11 s (10 atoms, 144 k-points, light settings) to 52 s (20 atoms, 72 k-points, spin-polarised, light settings) on 4 vCPUs (AMD EPYC), summing to 2.8 min.", "r²SCAN single point, 2 runs (20 atoms, 72 k-points, spin-polarised, light settings): 26 to 43 s each on 16 vCPUs (AMD EPYC).", "r²SCAN relaxation (10 atoms, 192 k-points, 4 steps): 11 s on 16 vCPUs (AMD EPYC).", "r²SCAN single point with band energies (10 atoms, 196 k-points, bands at 121 k-points): 15 s on 16 vCPUs (AMD EPYC).", "r²SCAN single point with density of states (10 atoms, 147 k-points, 1,176-point k-mesh for the density of states): 17 s on 16 vCPUs (AMD EPYC).", "r²SCAN+SOC single point with density of states (10 atoms, 147 k-points, 1,176-point k-mesh for the density of states): 44 s on 16 vCPUs (AMD EPYC).", "Together these used 54 vCPU-minutes."]}}